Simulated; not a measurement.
{"formula": "BiSiSe3", "space_group": "R-3", "property": "point defect", "of": {"defect": "Cl on Se's site"}, "method": {"name": "HSE06 supercell at one k-point, with the atoms held where r²SCAN+rVV10 left them after a search in PBEsol, and corrected for its size", "program": "VASP 6.6.1, with our DFT code for the band gap and the permittivities, our DFT code for the step to the valence-band top, and pydefect 0.10.1 for the correction", "known_error": "Twenty donors' levels were 0.13 eV from measured ones on average, but the eight deeper than 0.1 eV were 0.3 off and the worst 1.2. Any check of this hybrid's levels against measurement, here or in the notes, used r²SCAN's step from the supercell's highest filled level to the valence-band top. None was repeated with the hybrid's own step, which is used here. That step is calculated in our DFT code, and is taken to be the same in VASP."}, "notes": ["Charges from +1 to −1 were calculated, in a supercell of 50 atoms whose images lie 10.4 Å apart. There, at one mean-value k-point, away from Γ, VASP relaxed ten defect structures with PBEsol, and then, with r²SCAN+rVV10, the best at each charge that the defect held. A relaxation stops, often at its first step in the second functional, once it is predicted to gain under 4 meV more in the first or 8 meV in the second, and that gain is counted. One that runs out of steps may have up to 50 meV left. The size correction (after Kumagai and Oba) uses a static permittivity of 7 to 29 by axis.", "Only the nearest neighbours are listed, so longer bonds may be left out.", "The remaining notes are on the crystal's structure and ground state.", "The ground state's two gaps alone don't show whether spin–orbit coupling has inverted the bands.", "Without spin–orbit coupling, the gap in r²SCAN+rVV10 of a compound of Pb, Bi or Po can be far wider than the real one, as it is in PbTe and Bi₂Te₃.", "With spin–orbit coupling a gap in r²SCAN+rVV10 is usually too narrow, unless the bands are inverted, so it needn't be nearer the real one than the gap without."], "structure": {"cell": {"a": 6.797, "c": 20.546}, "sites": [["Bi", "6c", 0, 0, 0.1671], ["Si", "6c", 0, 0, 0.4442], ["Se", "18f", 0.0018, 0.3207, 0.5908]], "relaxed_in": "r²SCAN+rVV10", "starting_structure": "a guess, made by putting other elements into another crystal's structure, and relaxing or resizing it with learned potentials"}, "values": {"host_band_gap_eV": 1.3, "stable_charges": [1, -1], "transition_levels": [{"charges": "+1/-1", "above_valence_band_eV": 0.76, "below_conduction_band_eV": 0.54}]}, "ground_state": {"method": "r²SCAN+rVV10", "program": "our DFT code", "energy_above_hull_meV_per_atom": 0, "magnetic_order": "none"}, "notes_on_the_results": {"notes": ["VASP then ran HSE06 on four of the defect's structures and on the perfect cell, with the atoms held. Those are the states that were stable in r²SCAN or might become so, and the hybrid hasn't tested any other charge. The valence-band top is the perfect cell's highest level, moved by HSE06's own step from its k-point to the true top, and the gap of 1.3 eV is HSE06's by our DFT code. These values leave out spin–orbit coupling, which narrows the ground state's gap by 0.52 eV. The step from the perfect cell's highest filled level to the valence-band top is 0.53 eV, by two HSE06 runs in our DFT code on r²SCAN+rVV10's structures: the perfect supercell at its one k-point, and the crystal's own cell on a k-mesh. Having only one k-point shifts that level, usually downwards through the exact exchange, and counting the step from it cancels that error.", "As the Fermi level rises through the gap, the defect's charge goes from +1 to −1. (+1/−1) lies 0.76 eV above the valence-band top and 0.54 eV below the conduction-band bottom. It takes more than one electron at once (negative U), and there the charge 0 lies 0.20 eV higher.", "Counting from the valence-band top, the study from r²SCAN+rVV10's energies, in the same gap, has (+1/−1) at 0.74 eV.", "At a charge of +1, it has 1 Si at 2.13 Å, where Se had 1 Si at 2.29 Å, and lies 0.3 Å off the site. At a charge of −1, it has 1 Si at 2.08 Å, where Se had 1 Si at 2.29 Å, and lies 0.8 Å off the site."]}, "run_times": {"this_property": ["Our DFT code, r²SCAN single point, 2 runs (10 atoms): 10 s (50 k-points) and 22 s (196 k-points) on 4 vCPUs (Intel Xeon).", "Our DFT code, r²SCAN single point with band energies, 2 runs (10 atoms, 50 k-points): 9 s (bands at 3 k-points) and 19 s (bands at 36 k-points) on 4 vCPUs.", "Our DFT code, HSE06 single point with band energies (10 atoms, 4×4×4 k-mesh, bands at 1 k-point): 2.0 min on 16 vCPUs (Intel Xeon).", "Our DFT code, r²SCAN single point with band energies (10 atoms, 81 k-points, bands at 4 k-points): 10 s on 4 vCPUs (Intel Xeon).", "Our DFT code, r²SCAN DFPT Γ-point phonons, permittivity and Born charges with their ground state (10 atoms, 98 k-points, further k-points of its own for the field's response): 97 s on 16 vCPUs (Intel Xeon).", "pydefect, finite-size charge corrections, 28 runs: 2 to 4 s each on 4 vCPUs, summing to 79 s.", "Our DFT code, HSE06 single point of the perfect supercell for the step to the valence-band top (50 atoms, 1 k-point): 10 s on 16 vCPUs (Intel Xeon).", "Our DFT code, HSE06 single point with band edges for the step to the valence-band top (10 atoms, 100 k-points): 12 s on 16 vCPUs (Intel Xeon).", "Its runs, timed or not, include those on the perfect crystal, and the semilocal search for the defect's structures."]}}